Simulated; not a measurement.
{"title": "C₂H₄(g) → C₂H₄*, at two top atoms that face each other across a trough (bare Ge and bare Ge) on otherwise H-covered Si(110)", "sort": "addition to dangling bonds", "process": "epitaxy on Si from the vapour, or its doping, pretreatment or contamination", "equation": "C₂H₄(g) → C₂H₄*", "surface": "H-covered Si(110): unreconstructed. Each dangling bond bears H, except at the reacting site. The site is two top atoms that face each other across a trough (Ge and Ge), which are bare. What it costs to uncover a site isn't counted. In the equation, * marks a group on the surface.", "molecules": ["ethylene"], "series": [{"series": "addition to dangling bonds, as the reaction changes (crystal: Si; face: (110); cover of the other sites: H; at two top atoms that face each other across a trough (bare Ge and bare Ge))", "what_changes": "the reaction", "here": "C₂H₄(g) → C₂H₄*"}, {"series": "addition to dangling bonds, as the site's atoms change (reaction: C₂H₄(g) → C₂H₄*; crystal: Si; face: (110); cover of the other sites: H; site: two top atoms that face each other across a trough)", "what_changes": "the site's atoms", "here": "at two top atoms that face each other across a trough (bare Ge and bare Ge)"}], "method": {"slab": "The slab has 5 atomic layers, and was built at the bulk's r²SCAN+rVV10 lattice constants. Its lowest layer is held, as is the underside's ending of H. The top's reconstruction and cover were chosen, and weren't tested against others. For this record DFT relaxed all but the 24 held atoms of the slab's 82 (Ge₂Si₅₈H₂₂), in a periodic cell of 11.53 by 10.87 Å at 90° (1.25 nm²) that is 25 Å high.", "dft": "Plane-wave PAW DFT in our DFT code, with a cutoff of 510 eV (around which the plane waves fade out), a 2×2 mesh of k-points shifted from Γ by 0.5 and 0.5 of a step, Gaussian smearing of 0.02 eV and a dipole correction. Each gas is one molecule in a box, at the same cutoff. Structures were converged on r²SCAN+rVV10's own forces, to 0.03 eV/Å unless a doubt says otherwise, by our optimiser, in which a learned potential only chooses the next point. Each energy is then a single point with a search for lower electronic states, magnetic ones included. The values in HSE06-D3(BJ), rev-vdW-DF2 and RPBE are such single points on r²SCAN+rVV10's structures, and not those methods' own minima or saddles. RPBE has no dispersion term, so can put a state that dispersion binds, as it does a large adsorbed molecule, far too high.", "search": "Paths were searched with the potential PET-MAD (PET-MAD-S 1.6, learned from r²SCAN without spin), with D3(BJ) added. From 1 choice of reacting atoms it relaxed 102 poses with the bonds half made, tried to climb from 11 of them to saddles, and drove the bonds from 10 other starts, and found 10 paths, repeats included. 4 of the lowest paths were then tried in DFT. The record gives one that runs downhill from the gas if there is one, and otherwise the lowest, preferring those without side reactions. Each saddle has a negative curvature in DFT, and was followed down on both sides. A lower path, or another reaction altogether, may exist. Any barrier between the gas and the path's start wasn't searched for in DFT.", "zero_point_terms": "They are harmonic, from the vibrations of 18 atoms at and around the reacting bonds, with all the others held. Each is for r²SCAN+rVV10's own states, and needn't suit a method whose value is between others."}, "known_errors": ["This sort of step missed our check against measurements. Against the measured activation energy of acetylene's sticking on Si(001), with zero-point terms added and the lowest of our mechanisms, r²SCAN+rVV10 was 0.50 eV too low (311% of its size). On the same structures the error was 0.48 eV (302%) in HSE06-D3(BJ), 0.41 eV (255%) in rev-vdW-DF2, 0.01 eV (6%) in RPBE. An apparent activation energy of sticking is only a rough measure of the saddle's energy from the gas.", "In 94 random steps of this kind, a second search with two to four times the tries found a path more than 0.1 eV lower, or one with no barrier, in 6, where barriers averaged 1.0 eV. Six slower ones hadn't ended, and neither search can find a mechanism that wasn't among its routes.", "On our structures, mostly of non-metals, VASP's single points repeated 133 of r²SCAN+rVV10's barriers to 0.008 eV on average (1% of their mean size), and 159 reaction energies to 0.012 eV (1%). A finer k-mesh moved such values by under 0.01 eV on average (under 1%), and by 0.17 eV at most.", "Energies are electronic ones, extrapolated to no smearing, with no zero-point, thermal or entropy terms and no spin–orbit coupling. They hold for this slab and coverage, and the slab's size wasn't varied for this case."], "reacting_bonds": {"site_and_mechanism": "one C atom bonds to each site", "bonds_to_form": ["C83–Ge5", "C84–Ge8"]}, "outcome": "One saddle was found on the path.", "values": [{"quantity": "barrier", "definition": "The energy of the saddle less that of the adsorbed complex. The path itself starts 0.07 eV above the latter, and no barrier between those two was calculated.", "eV": {"r²SCAN+rVV10": 0.18, "HSE06-D3(BJ)": 0.22, "rev-vdW-DF2": 0.14, "RPBE": 0.06}, "agreement": "The slab's 3 methods with dispersion span 0.08 eV, or 44% of r²SCAN+rVV10's value.", "zero_point_term_to_add_eV": {"r²SCAN+rVV10": -0.02}}, {"quantity": "saddle's energy from the gas", "definition": "The energy of the saddle less that of the reactants apart. It's negative where the saddle lies below the gas's level.", "eV": {"r²SCAN+rVV10": -0.25, "HSE06-D3(BJ)": -0.29, "rev-vdW-DF2": -0.37, "RPBE": 0.22}, "agreement": "The slab's 3 methods with dispersion agree on the sign, and span 0.12 eV, or 48% of r²SCAN+rVV10's value. RPBE, without dispersion, has the opposite sign to r²SCAN+rVV10.", "zero_point_term_to_add_eV": {"r²SCAN+rVV10": 0.05}}, {"quantity": "reverse barrier", "definition": "The energy of the saddle less that of the path's end.", "eV": {"r²SCAN+rVV10": 1.99, "HSE06-D3(BJ)": 2.09, "rev-vdW-DF2": 1.75, "RPBE": 1.72}, "agreement": "The slab's 3 methods with dispersion span 0.34 eV, or 17% of r²SCAN+rVV10's value.", "zero_point_term_to_add_eV": {"r²SCAN+rVV10": -0.06}}, {"quantity": "largest rise", "definition": "Each method's own largest rise from one state to a later one, between the reactants and the products, among the states that it calculated. In r²SCAN+rVV10 it's from the adsorbed complex to the saddle.", "eV": {"r²SCAN+rVV10": 0.18, "HSE06-D3(BJ)": 0.22, "rev-vdW-DF2": 0.14, "RPBE": 0.22}, "agreement": "The slab's 3 methods with dispersion span 0.08 eV, or 44% of r²SCAN+rVV10's value.", "zero_point_term_to_add_eV": {"r²SCAN+rVV10": -0.02}}, {"quantity": "adsorption energy", "definition": "The energy of the adsorbed complex less that of the reactants apart. It's negative where the gas binds, before it reacts. Only places near the reacting sites were searched.", "eV": {"r²SCAN+rVV10": -0.43, "HSE06-D3(BJ)": -0.51, "rev-vdW-DF2": -0.51, "RPBE": 0.17}, "agreement": "The slab's 3 methods with dispersion agree on the sign, and span 0.08 eV, or 19% of r²SCAN+rVV10's value. RPBE, without dispersion, has the opposite sign to r²SCAN+rVV10.", "zero_point_term_to_add_eV": {"r²SCAN+rVV10": 0.07}}, {"quantity": "reaction energy", "definition": "The energy of the path's end less that of the reactants apart. It's negative where the step releases energy. The product is the minimum in which this path ends, and may not be the lowest.", "eV": {"r²SCAN+rVV10": -2.25, "HSE06-D3(BJ)": -2.38, "rev-vdW-DF2": -2.12, "RPBE": -1.49}, "agreement": "The slab's 3 methods with dispersion agree on the sign, and span 0.26 eV, or 12% of r²SCAN+rVV10's value. RPBE, without dispersion, has the same sign as r²SCAN+rVV10.", "zero_point_term_to_add_eV": {"r²SCAN+rVV10": 0.11}}], "rate_constants": {"about": "log₁₀ of rates in s⁻¹ over one saddle at one site, by harmonic transition-state theory. Each takes its method's energies, and r²SCAN+rVV10's quantum vibrations of the atoms that the zero-point terms cover, with those under 50 cm⁻¹ raised to that. The spread is that of the methods with dispersion. It isn't the whole error, since tunnelling, other paths, anharmonic motion and the other atoms' entropy are left out. None is given where a barrier is too low for the theory, or from a molecule that the method binds by under 3kT. They haven't been checked against measurements, and aren't rates of growth or etching.", "tables": [{"of": "From the gas over the saddle. It's for a free site and an ideal gas at 1 Torr, and holds while adsorbed molecules mostly desorb again. None is given where they would mostly fill the site.", "rates": [{"celsius": 400, "log10_per_second": {"r²SCAN+rVV10": 3.1, "HSE06-D3(BJ)": 3.4, "rev-vdW-DF2": 4.0, "RPBE": -0.4}, "spread_in_decades": 0.9}, {"celsius": 600, "log10_per_second": {"r²SCAN+rVV10": 2.9, "HSE06-D3(BJ)": 3.1, "rev-vdW-DF2": 3.6, "RPBE": 0.2}, "spread_in_decades": 0.7}, {"celsius": 800, "log10_per_second": {"r²SCAN+rVV10": 2.8, "HSE06-D3(BJ)": 3.0, "rev-vdW-DF2": 3.3, "RPBE": 0.6}, "spread_in_decades": 0.5}, {"celsius": 1000, "log10_per_second": {"r²SCAN+rVV10": 2.8, "HSE06-D3(BJ)": 2.9, "rev-vdW-DF2": 3.2, "RPBE": 0.9}, "spread_in_decades": 0.4}]}, {"of": "From the adsorbed complex over the saddle. The molecule can desorb instead, so this doesn't rank gases by how readily they react.", "rates": [{"celsius": 400, "log10_per_second": {"r²SCAN+rVV10": 11.6, "HSE06-D3(BJ)": 11.3, "rev-vdW-DF2": 11.9, "RPBE": null}, "spread_in_decades": 0.6}, {"celsius": 600, "log10_per_second": {"r²SCAN+rVV10": 11.8, "HSE06-D3(BJ)": 11.6, "rev-vdW-DF2": 12.1, "RPBE": null}, "spread_in_decades": 0.5}, {"celsius": 800, "log10_per_second": {"r²SCAN+rVV10": 12.0, "HSE06-D3(BJ)": 11.8, "rev-vdW-DF2": 12.2, "RPBE": null}, "spread_in_decades": 0.4}, {"celsius": 1000, "log10_per_second": {"r²SCAN+rVV10": 12.2, "HSE06-D3(BJ)": 12.0, "rev-vdW-DF2": 12.3, "RPBE": null}, "spread_in_decades": 0.3}]}, {"of": "Backwards from the path's end over the saddle.", "rates": [{"celsius": 400, "log10_per_second": {"r²SCAN+rVV10": -0.4, "HSE06-D3(BJ)": -1.1, "rev-vdW-DF2": 1.4, "RPBE": 1.7}, "spread_in_decades": 2.5}, {"celsius": 600, "log10_per_second": {"r²SCAN+rVV10": 3.0, "HSE06-D3(BJ)": 2.5, "rev-vdW-DF2": 4.5, "RPBE": 4.6}, "spread_in_decades": 2.0}, {"celsius": 800, "log10_per_second": {"r²SCAN+rVV10": 5.2, "HSE06-D3(BJ)": 4.7, "rev-vdW-DF2": 6.3, "RPBE": 6.5}, "spread_in_decades": 1.6}, {"celsius": 1000, "log10_per_second": {"r²SCAN+rVV10": 6.7, "HSE06-D3(BJ)": 6.3, "rev-vdW-DF2": 7.6, "RPBE": 7.8}, "spread_in_decades": 1.3}]}]}, "notes": ["In the potential, 8 of the 10 paths that were found reached the product with no saddle."], "states": {"about": "All of these are r²SCAN+rVV10's, unless a key names another method. An atom's number is its place in the cell, and a bonded neighbour is any atom within about 1.3 times the sum of the covalent radii, which at a saddle can be a mere contact. Energies count from the surface before the step, with any arriving gas far away. An imaginary wavenumber is from DFT's curvature along a direction that the optimiser's model gave, so its size is a lower limit. Stiff vibrations are the harmonic ones above 1300 cm⁻¹, of the atoms around the reacting bonds alone. Bader's charges are left out where their basins were doubtful, and on a slab with covalent bonds between like atoms, where their signs can mislead. Löwdin's are on another scale, and are too positive by the electrons that their orbitals miss, as their mean shows. Atoms' moments are Hirshfeld's. A slab's gap and edges are those of the whole thin slab at its k-points, surface states and underside included, so they aren't the material's own. Those points omit Γ, so they can overstate even the slab's gap, and serve only to compare states. Where a molecule has no bound empty level, its LUMO is a state of its box. The dipole is the whole cell's, and is positive where its positive end is on top.", "in_order": [{"state": "the surface before the step", "is": "a minimum", "stiff_vibrations_per_cm": [2149, 2151, 2154, 2159], "bonded_neighbours_Å": {"Ge5": "Si2 2.37, Si3 2.37, Si17 2.37", "Ge8": "Si11 2.37, Si10 2.37, Si20 2.37"}, "loewdin_charges_e": {"Ge5": -0.06, "Ge8": -0.06, "mean of all atoms": 0.04}, "moments_muB": {"cell": 0.0, "Ge8": -0.53, "Ge5": 0.53}, "gap_eV": {"r²SCAN+rVV10": 1.03, "HSE06-D3(BJ)": 1.41}, "band_edges_from_the_vacuum_eV": {"r²SCAN+rVV10": {"highest_filled": -5.05, "lowest_empty": -4.02}, "HSE06-D3(BJ)": {"highest_filled": -5.23, "lowest_empty": -3.81}}, "dipole_e_Å": -0.03}, {"state": "the arriving gas", "is": "a molecule of C₂H₄", "stiff_vibrations_per_cm": [1384, 1472, 1683, 3119, 3139, 3196, 3226], "bonded_neighbours_Å": {"C83": "H85 1.08, H86 1.08, C84 1.32", "C84": "H88 1.08, H87 1.08, C83 1.32"}, "loewdin_charges_e": {"C83": -0.29, "C84": -0.29, "mean of all atoms": 0.04}, "homo_lumo_gap_eV": {"r²SCAN+rVV10": 6.24, "HSE06-D3(BJ)": 7.1}}, {"state": "the adsorbed complex", "is": "a minimum off the path, the lowest that was found with the gas whole, which may lie at another site", "energy_eV": -0.43, "lengths_Å": {"C83–Ge8": 2.36, "C84–Ge8": 2.39}, "bonded_neighbours_Å": {"Ge8": "C83 2.36, C84 2.39, Si10 2.38, Si11 2.40, Si20 2.41", "C83": "H85 1.08, H86 1.08, C84 1.36, Ge8 2.36", "C84": "H87 1.08, H88 1.08, C83 1.36, Ge8 2.39"}, "loewdin_charges_e": {"Ge8": 0.2, "C83": -0.24, "C84": -0.22, "mean of all atoms": 0.04}, "gap_eV": {"r²SCAN+rVV10": 1.42, "HSE06-D3(BJ)": 1.88}, "dipole_e_Å": 0.29, "other_bonds_since_the_reactants": "Ge8–C83 formed"}, {"state": "the path's start", "is": "a minimum", "energy_eV": -0.36, "lengths_Å": {"C83–Ge5": 3.46, "C84–Ge8": 2.4}, "other_bonds_since_the_reactants": "Ge8–C83 formed"}, {"state": "the saddle", "is": "a saddle", "energy_eV": -0.25, "lengths_Å": {"C83–Ge5": 3.34, "C84–Ge8": 2.35}, "imaginary_wavenumber_per_cm": 154, "bonded_neighbours_Å": {"Ge5": "Si17 2.41, Si3 2.41, Si2 2.41", "Ge8": "C84 2.35, Si11 2.37, Si10 2.38, Si20 2.39", "C83": "H85 1.08, H86 1.08, C84 1.36", "C84": "H87 1.09, H88 1.09, C83 1.36, Ge8 2.35"}, "loewdin_charges_e": {"Ge5": -0.3, "Ge8": 0.2, "C83": -0.17, "C84": -0.33, "mean of all atoms": 0.04}, "gap_eV": {"r²SCAN+rVV10": 0.74, "HSE06-D3(BJ)": 1.12}, "dipole_e_Å": 0.28}, {"state": "the path's end", "is": "a minimum", "energy_eV": -2.25, "lengths_Å": {"C83–Ge5": 2.01, "C84–Ge8": 2.01}, "bonded_neighbours_Å": {"Ge5": "C83 2.01, Si17 2.37, Si2 2.38, Si3 2.42", "Ge8": "C84 2.01, Si20 2.37, Si11 2.38, Si10 2.42", "C83": "H86 1.09, H85 1.10, C84 1.55, Ge5 2.01", "C84": "H87 1.09, H88 1.10, C83 1.55, Ge8 2.01"}, "loewdin_charges_e": {"Ge5": 0.18, "Ge8": 0.18, "C83": -0.45, "C84": -0.45, "mean of all atoms": 0.04}, "gap_eV": {"r²SCAN+rVV10": 2.03, "HSE06-D3(BJ)": 2.46}, "dipole_e_Å": 0.17}]}, "structures": {"about": "Positions in Å of the reacting groups and the atoms that hold them, with the vacuum along +z. The slab is periodic in its plane, so two bonded atoms may be printed a cell apart. The minima and saddles are r²SCAN+rVV10's.", "the path's start": "Si2 3.94 1.41 14.90; Si3 7.64 1.38 14.89; Ge5 5.82 2.89 15.27; Ge8 3.85 6.97 14.72; Si10 1.82 8.24 14.82; Si11 5.85 8.24 14.86; Si17 5.79 3.97 13.10; Si20 3.87 5.33 12.95; C83 4.19 5.61 16.64; C84 3.28 6.55 17.02; H85 3.88 4.62 16.33; H86 5.26 5.77 16.76; H87 2.22 6.32 17.02; H88 3.58 7.50 17.44", "the saddle": "Si2 3.92 1.42 14.89; Si3 7.63 1.42 14.90; Ge5 5.78 2.93 15.20; Ge8 3.84 6.92 14.74; Si10 1.84 8.22 14.82; Si11 5.84 8.20 14.87; Si17 5.79 3.99 13.04; Si20 3.87 5.34 12.95; C83 4.35 5.27 17.09; C84 3.47 6.31 16.98; H85 4.02 4.25 17.00; H86 5.40 5.43 17.29; H87 2.40 6.11 16.93; H88 3.76 7.31 17.29", "the path's end": "Si2 3.77 1.39 14.89; Si3 7.59 1.49 14.94; Ge5 5.61 2.90 14.93; Ge8 4.00 6.61 14.93; Si10 2.02 8.02 14.94; Si11 5.84 8.12 14.89; Si17 5.76 4.10 12.89; Si20 3.85 5.42 12.89; C83 5.40 4.26 16.40; C84 4.21 5.25 16.40; H85 5.33 3.66 17.32; H86 6.35 4.79 16.45; H87 3.26 4.72 16.45; H88 4.28 5.85 17.32"}, "run_times": ["relaxations with the learned potential PET-MAD and D3(BJ) (82 atoms): 32 s on 8 vCPUs (Intel Xeon).", "r²SCAN+rVV10 relaxation in our DFT code, with the learned potential PET-MAD choosing the steps, 8 runs (82 to 88 atoms): 45 to 299 s each on 16 vCPUs (AMD EPYC, AMD EPYC 9755, Intel Xeon).", "r²SCAN+rVV10 single point in our DFT code, with a search for lower electronic states, 11 runs (82 to 88 atoms): 71 to 475 s each on 16 vCPUs (AMD EPYC, Intel Xeon).", "search for the step's paths with the learned potential PET-MAD and D3(BJ) (88 atoms): 816 s on 16 vCPUs (AMD EPYC).", "r²SCAN+rVV10 relaxation of a molecule in our DFT code, with the learned potential PET-MAD choosing the steps (6 atoms): 15 s on 8 vCPUs (AMD EPYC).", "r²SCAN+rVV10 single point of a molecule in our DFT code, with a search for lower electronic states (6 atoms): 28 s on 8 vCPUs (AMD EPYC).", "r²SCAN+rVV10 search for saddles and their ends in our DFT code, with the learned potential PET-MAD choosing the steps (88 atoms): 25,449 s on 16 vCPUs (Intel Xeon).", "rev-vdW-DF2 single point of a molecule in our DFT code, with a search for lower electronic states (6 atoms): 9 s on 8 vCPUs (AMD EPYC).", "RPBE single point of a molecule in our DFT code, with a search for lower electronic states (6 atoms): 5 s on 8 vCPUs (AMD EPYC).", "HSE06-D3(BJ) single point of a molecule in our DFT code, with a search for lower electronic states (6 atoms): 13 s on 8 vCPUs (AMD EPYC).", "rev-vdW-DF2 single point in our DFT code, with a search for lower electronic states (82 atoms): 134 s on 16 vCPUs (AMD EPYC 9755).", "RPBE single point in our DFT code, with a search for lower electronic states (82 atoms): 88 s on 16 vCPUs (Intel Xeon).", "HSE06-D3(BJ) single point in our DFT code, with a search for lower electronic states (82 atoms): 19 s on one H100.", "rev-vdW-DF2 single points on 3 structures in our DFT code, with a search for lower electronic states (88 atoms): 220 s on 16 vCPUs (AMD EPYC).", "RPBE single points on 3 structures in our DFT code, with a search for lower electronic states (88 atoms): 230 s on 16 vCPUs (Intel Xeon).", "HSE06-D3(BJ) single points on 3 structures in our DFT code, with a search for lower electronic states (88 atoms): 43 s on one H100.", "r²SCAN+rVV10 force constants by finite differences in our DFT code, 4 runs (82 to 88 atoms): 738 to 3,485 s each on 16 vCPUs (AMD EPYC, Intel Xeon).", "r²SCAN+rVV10 force constants by finite differences in our DFT code (6 atoms): 66 s on 8 vCPUs (AMD EPYC)."]}